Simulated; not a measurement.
{"formula": "Ca3V2Si3O12", "space_group": "P-1", "property": "a calculation that gave no result", "of": {"calculation": "the electrons' response", "settings": {"functional": "hse06"}}, "method": {"name": "the electrons' response in HSE06, for the crystal as relaxed in r²SCAN+U (U = 1 eV on V)", "program": "dft"}, "notes": ["The remaining notes are on the crystal's structure and ground state.", "In our tests on oxides, the gap in r²SCAN with a U missed measured ones by 0.5 eV on average, and was about as often too wide as too narrow.", "r²SCAN+U can choose the wrong magnetic order, or give one to a crystal that really has none.", "With a U, an order of the d orbitals can distort a crystal far more than it really does."], "caution": "The crystal's structure or ground state is in some doubt; see the notes after the results.", "structure": {"cell": {"a": 10.438, "b": 10.456, "c": 10.463, "alpha": 109.35, "beta": 109.55, "gamma": 109.42}, "sites": [["Ca", "2i", 0.1234, 0.2468, 0.3733], ["Ca", "2i", 0.1233, 0.3751, 0.7495], ["Ca", "2i", 0.2504, 0.874, 0.6253], ["Ca", "2i", 0.2517, 0.3761, 0.1258], ["Ca", "2i", 0.3763, 0.1261, 0.2513], ["Ca", "2i", 0.3756, 0.7499, 0.1254], ["V", "1a", 0, 0, 0], ["V", "1b", 0, 0, 0.5], ["V", "1c", 0, 0.5, 0], ["V", "1d", 0.5, 0, 0], ["V", "1e", 0.5, 0.5, 0], ["V", "1f", 0.5, 0, 0.5], ["V", "1g", 0, 0.5, 0.5], ["V", "1h", 0.5, 0.5, 0.5], ["Si", "2i", 0.1247, 0.7499, 0.8754], ["Si", "2i", 0.125, 0.8757, 0.2509], ["Si", "2i", 0.2504, 0.1249, 0.8754], ["Si", "2i", 0.2499, 0.6251, 0.3752], ["Si", "2i", 0.3749, 0.6248, 0.7495], ["Si", "2i", 0.3755, 0.2503, 0.625], ["O", "2i", 0.0085, 0.2028, 0.1152], ["O", "2i", 0.0091, 0.3028, 0.8914], ["O", "2i", 0.0864, 0.7022, 0.6951], ["O", "2i", 0.0877, 0.8851, 0.3941], ["O", "2i", 0.1063, 0.6166, 0.4102], ["O", "2i", 0.1085, 0.9906, 0.697], ["O", "2i", 0.1162, 0.6078, 0.914], ["O", "2i", 0.118, 0.0106, 0.2067], ["O", "2i", 0.1944, 0.4908, 0.6067], ["O", "2i", 0.195, 0.2033, 0.5877], ["O", "2i", 0.2034, 0.5874, 0.1947], ["O", "2i", 0.2035, 0.1161, 0.009], ["O", "2i", 0.2956, 0.4906, 0.3837], ["O", "2i", 0.2974, 0.305, 0.9126], ["O", "2i", 0.305, 0.8925, 0.0084], ["O", "2i", 0.3054, 0.9117, 0.2972], ["O", "2i", 0.383, 0.5864, 0.8921], ["O", "2i", 0.3839, 0.2973, 0.4914], ["O", "2i", 0.3933, 0.8031, 0.5093], ["O", "2i", 0.3945, 0.0886, 0.8856], ["O", "2i", 0.41, 0.8033, 0.7945], ["O", "2i", 0.412, 0.1066, 0.615], ["O", "2i", 0.4904, 0.3836, 0.2943], ["O", "2i", 0.4905, 0.6081, 0.1963]], "relaxed_in": "r²SCAN+U (U = 1 eV on V)", "starting_structure": "a calculated one from the Materials Project"}, "ground_state": {"method": "r²SCAN+U", "program": "dft", "energy_above_hull_meV_per_atom": 0, "magnetic_order": "ferromagnetic", "kind_of_order_is_decided_in_this_method": false}, "notes_on_the_results": {"notes": ["It was stopped before it finished.", "The remaining notes are on the crystal's structure and ground state.", "The crystal's structure is within 0.1 Å of space group Ia-3d.", "The crystal's relaxation began in space group Ia-3d with 80 atoms in the primitive cell, and didn't keep that symmetry.", "The magnetic order is undecided, since the lowest states are too close to rank with confidence.", "The gap depends on the order: in r²SCAN+U and on the same k-points, another state, with opposed spins and no net moment, has a gap that is 0.13 eV wider."]}, "run_times": {"this_calculation": ["HSE06 single point, with its SCF unconverged (80 atoms, 18 k-points, spin-polarised): 17 min on 16 vCPUs (AMD EPYC).", "HSE06 single point, unfinished (80 atoms, 18 k-points, spin-polarised): 8.1 h on 16 vCPUs (AMD EPYC).", "Together these used 134 vCPU-hours."]}}